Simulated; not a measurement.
{"formula": "Ca4Al6WO16", "space_group": "I-43m", "property": "relaxed structure and ground state", "method": {"name": "r²SCAN+D3", "program": "dft", "in_general": "The crystal is relaxed with density functional theory in a plane-wave PAW code, using r²SCAN+D3, with spin. That is r²SCAN, a meta-GGA functional, with the D3(BJ) correction for dispersion forces. DFT starts from a learned potential's guess (PET-MAD or PET-OMat) where that lies near the starting structure, and from the starting structure too where the guess goes far. A few collinear magnetic orders are tried wherever a moment survives, and the relaxation keeps the starting symmetry unless such an order lowers it. All this is at 0 K, for perfectly ordered crystals, without zero-point energy, spin–orbit coupling or a Hubbard U. D3 adds an attraction between pairs of atoms, whose strength goes by their elements and their numbers of neighbours. It is used with Becke–Johnson damping and without its three-body term. D4 has one, but its pair terms differ too, since they depend on charges and have other fitted numbers. In the binding between layers, chains or molecules, that difference outweighed the triples in about half of 38 crystals that we compared. For some elements the pairs' strength can change abruptly with the number of neighbours, which put steps of up to 75 meV per atom in the energies of their measured crystals as we scaled the cells. Such steps turned up with Cr, Mn, Fe, Co, Ni, Ge, Mo, Tc, Ru, Pd, In, Sn, W, Re, Tl and Pb, though seldom with some of them."}, "notes": ["The dispersion term of r²SCAN+D3 can change abruptly with an atom's number of neighbours. As we scaled measured crystals' cells, this put steps of up to 8 meV per atom in the energies of some with W. We didn't check this crystal or its elements' references for such a step. One could make its cell and energy wrong."], "caution": "Some of these results are doubtful; see the notes after them.", "structure": {"cell": {"a": 9.332}, "sites": [["Ca", "8c", 0.2509, 0.2509, 0.2509], ["Al", "12d", 0.25, 0.5, 0], ["W", "2a", 0, 0, 0], ["O", "8c", 0.1098, 0.1098, 0.1098], ["O", "24g", 0.154, 0.154, 0.5431]], "relaxed_in": "r²SCAN+D3", "starting_structure": "a calculated one from the Materials Project", "before_relaxation": {"space_group": "I-43m", "cell": {"a": 9.46}, "sites": [["Ca", "8c", 0.249, 0.249, 0.249], ["Al", "12d", 0.25, 0.5, 0], ["W", "2a", 0, 0, 0], ["O", "8c", 0.1104, 0.1104, 0.1104], ["O", "24g", 0.1534, 0.1534, 0.5437]]}}, "values": {"volume_Å3_per_atom": 15.05, "density_g_per_cm3": 3.11, "formation_energy_eV_per_atom": -3.188, "band_gap_eV": 4.54, "least_direct_gap_eV": 4.54, "magnetic_order": "none"}, "notes_on_the_results": {"notes": ["Relaxed Ca₄Al₆WO₁₆: space group I-43m, 27 atoms in the primitive cell, 15.05 Å³ per atom, 3.11 g/cm³", "Neighbours: Ca has 7 O (1 at 2.28, 3 at 2.31 and 3 at 3.01 Å). Al has 4 O at 1.74 Å [AlO₄ tetrahedron, angles 105 to 118°]. W has 4 O at 1.77 Å [WO₄ tetrahedron]. O1 has 1 W at 1.77 Å and 1 Ca at 2.28 Å. O2 has 2 Al at 1.74 Å (143° apart) and 2 Ca at 2.31 and 3.01 Å. The shortest Al–Al distance is 3.30 Å and Ca–Al 3.30 Å.", "Formation energy: −3.188 eV per atom, from fcc Ca (space group Fm-3m), fcc Al (space group Fm-3m), bcc W (space group Im-3m) and O₂ molecules.", "Magnetism: no moments survive from a start with parallel spins.", "Band gap (r²SCAN+D3): 4.54 eV, direct, at Γ."], "on_the_method": {"caveats": ["D3's coefficients change steeply with this crystal's size, which may have given it a false cell, energy, modulus or magnetic order."]}}, "run_times": {"this_calculation": ["The learned potential PET-MAD, first guess at the structure, which DFT may not use (27 atoms): 17 s on 4 vCPUs (AMD EPYC).", "r²SCAN+D3 single point, 2 runs (27 atoms): 22 s (3×3×3 k-mesh, spin-polarised) and 24 s (5×5×5 k-mesh) on 4 vCPUs (AMD EPYC).", "r²SCAN+D3 relaxation (27 atoms, 3×3×3 k-mesh, 5 steps): 17 s on 4 vCPUs (AMD EPYC).", "r²SCAN+D3 single point with band energies (27 atoms, 3×3×3 k-mesh, bands at 22 k-points): 7 s on 16 vCPUs (AMD EPYC).", "r²SCAN+D3 single point with band energies (27 atoms, 3×3×3 k-mesh, bands at 2 k-points): 12 s on 4 vCPUs (AMD EPYC).", "s-dftd3, D3 dispersion energies at several volumes (27 atoms): 1 s on 4 vCPUs (AMD EPYC).", "Together these used 8.1 vCPU-minutes."]}}